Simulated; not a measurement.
{"material": "amorphous La₇₅Mg₂₅ oxynitride with 13% N", "nominal_atomic_percent": {"La": 32.74, "Mg": 10.91, "N": 7.33, "O": 49.03}, "how_its_cells_were_made": "The learned potential PET-MAD-S 1.6 cooled 6 melts of about 101 atoms (starting temperature 3400 to 3900 K) at 76 to 87 K/ps, with its pressure corrected to DFT's, to 45% of their starting temperature, and then to 300 K in a few ps. VASP, in r²SCAN+rVV10 without spin, then relaxed each glass's atoms and volume at 0 K. Springs kept the hot anions from pairing. So fast a quench leaves more disorder than a real glass has, and the composition may really crystallise or unmix.", "cell": "Number 3 of 6. One cell's values scatter about the glass's.", "atoms_in_the_cell": {"La": 33, "Mg": 11, "N": 7, "O": 50}, "structure": {"method": "A learned potential's quench, last relaxed in r²SCAN+rVV10 by our DFT code.", "cubic_cell_side_angstrom": 11.818, "positions_angstrom": {"La": [[8.04, 11.07, 7.59], [1.83, 2.12, 7.54], [8.91, 2.7, 10.3], [0.13, 5.6, 8.06], [0.01, 9.02, 7.28], [6.12, 9.28, 4.76], [3.72, 10.38, 8.28], [2.7, 1.98, 3.45], [9.48, 2.64, 6.79], [0.1, 7.14, 3.92], [3.23, 6.85, 5.86], [6.36, 5.56, 11.27], [5.68, 2.33, 1.36], [8.21, 1.13, 3.75], [5.41, 9.38, 11.22], [2.9, 4.04, 11.61], [11.66, 11.82, 9.69], [11.01, 5.79, 11.62], [5.7, 1.42, 9.5], [6.32, 4.77, 4.35], [10.19, 10.26, 3.78], [8.21, 11.4, 0.33], [2.44, 10.52, 5.07], [1.97, 10.15, 1.65], [5.85, 7.34, 8.0], [11.51, 1.36, 1.2], [9.47, 4.24, 2.41], [5.58, 1.25, 5.95], [2.34, 7.32, 10.47], [9.12, 8.57, 9.85], [4.11, 7.06, 2.04], [9.01, 6.92, 5.91], [8.14, 7.58, 1.86]], "Mg": [[3.89, 4.6, 8.39], [3.87, 3.81, 6.07], [8.54, 5.51, 8.89], [4.7, 11.3, 2.69], [11.59, 1.3, 4.52], [1.35, 4.95, 2.26], [1.04, 4.36, 5.34], [3.05, 0.81, 11.41], [11.17, 9.25, 0.45], [0.09, 3.18, 10.26], [6.64, 3.96, 7.49]], "N": [[7.39, 7.05, 9.63], [4.41, 2.55, 7.72], [8.13, 1.54, 8.21], [5.15, 5.32, 6.77], [1.31, 2.32, 5.31], [2.17, 4.57, 7.08], [6.05, 7.63, 0.87]], "O": [[4.08, 5.56, 10.09], [7.33, 2.82, 5.59], [10.17, 4.68, 9.57], [11.41, 2.23, 8.57], [8.35, 4.95, 7.04], [3.24, 8.73, 0.33], [3.85, 9.58, 3.15], [0.86, 11.72, 3.49], [4.21, 9.06, 6.32], [8.66, 5.57, 0.54], [7.34, 8.54, 6.64], [10.22, 7.32, 8.0], [1.58, 11.12, 7.45], [7.19, 1.71, 11.55], [10.01, 0.69, 11.11], [9.62, 11.81, 2.13], [1.57, 8.44, 5.21], [1.56, 7.54, 8.15], [11.27, 5.53, 5.68], [10.51, 2.36, 3.23], [4.3, 8.48, 9.45], [3.36, 0.35, 1.52], [10.76, 3.29, 0.14], [1.98, 5.59, 4.03], [8.38, 5.9, 3.75], [8.21, 9.04, 3.65], [0.46, 10.88, 0.03], [10.61, 8.59, 5.35], [1.06, 4.9, 10.24], [7.08, 4.08, 9.48], [7.17, 11.4, 5.3], [5.64, 11.51, 7.78], [11.64, 7.91, 10.9], [1.66, 3.12, 1.74], [5.14, 6.93, 4.18], [11.34, 5.65, 2.17], [9.23, 9.15, 0.39], [7.42, 10.34, 10.07], [4.12, 0.19, 4.45], [9.98, 0.57, 5.41], [6.47, 0.1, 2.15], [10.26, 10.32, 8.54], [11.68, 8.99, 2.35], [7.39, 3.13, 2.74], [4.55, 3.11, 4.39], [4.36, 2.28, 11.26], [1.39, 1.73, 10.77], [4.11, 11.4, 10.33], [2.16, 6.06, 0.86], [4.87, 4.65, 1.26]]}}, "density": {"method": "The volume that VASP's r²SCAN+rVV10 gave after the learned potential's quench.", "known_error": "It was 4% from the measured density (root mean square) in 45 oxide glasses and dense films.", "g_per_cm3": 5.78}, "thermal_conductivity": {"method": "Calculated by the harmonic theory of Allen and Feldman, in r²SCAN+rVV10 without spin, by our plane-wave PAW DFT code. That relaxed the cell's atoms again at its volume, to 0.003 eV/Å, and found its force constants by perturbation theory, at 500 eV and Γ. They were interpolated to 4×4×4 wavevectors, with the long-ranged forces of the Born charges. A mode's diffusivity sums its couplings to the others by the heat flux, and we gave that sum's delta function a Gaussian's standard deviation of 0.85 meV, which is four spacings of the lower half of the modes. The modes have Bose–Einstein statistics, and the structure is frozen at every temperature. Anharmonicity, the long free paths of sound waves, any electrons' heat and a film's interfaces are left out.", "known_error": "It usually reads low, and it failed its check on films. For about 55 bulk oxide glasses at room temperature, it gave a median 0.8 of the measured value, and 0.65 to 1.1 for eight in ten. About a quarter of those were measured as diffusivities, which we multiplied by our own heat capacities. For 19 oxide and nitride films the median was 0.8 too, but that range was 0.5 to 1.6, and it predicted the changes between one laboratory's films no better than assuming none. In–Zn and In–Ga–Zn oxides read 0.45 to 0.75, and no oxide of Hf or Zr could be checked. Other temperatures are nearly unchecked, and the cold values can be much lower still, as Si₃N₄'s was at 100 K.", "at_300_k_w_per_m_k": 0.735, "along_x_y_and_z_at_300_k_w_per_m_k": [0.755, 0.71, 0.739], "by_temperature_w_per_m_k": {"100 K": 0.414, "150 K": 0.55, "200 K": 0.638, "250 K": 0.696, "300 K": 0.735, "400 K": 0.779, "500 K": 0.803, "600 K": 0.816}}, "dielectric_response": {"method": "Perturbation theory in r²SCAN+rVV10 by our DFT code, on a shifted 2×2×2 mesh, with the ions' part from the harmonic modes at Γ. One soft mode can dominate that part in a cell.", "known_error": "These weren't themselves checked against measurements. In 356 oxide cells both constants were a median 2% above those of a method in VASP, whose static constant erred by about 25% against measured oxides. That one was 1.6 to 1.8 times too high for five of nine films with much La or Zr, and only 0.4 to 0.6 of the four highest measured constants, those of Nb₂O₅, SrTa₂O₆, LaLuO₃ and a bismuth borate.", "electronic_dielectric_constant": 4.51, "static_dielectric_constant": 26.5, "mean_born_charges_e": {"La": 4.01, "Mg": 1.86, "N": -3.1, "O": -2.62}}, "run_times": ["r²SCAN+rVV10 relaxation, perturbation theory with a field and Allen–Feldman sums in our DFT code (101 atoms): 713 s on 16 vCPUs (AMD EPYC)."]}